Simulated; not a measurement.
{"formula": "DyAgSe2", "space_group": "I4_1md", "property": "lattice thermal conductivity", "of": {"temperature_K": 300}, "method": {"name": "harmonic phonons by finite displacements in r²SCAN", "program": "Our DFT code for the forces and phonopy 4.13 for the interpolation, with our own scripts for the force constants and sums", "known_error": "In our tests of r²SCAN, 11 of 136 crystals with a measured structure had an imaginary mode, and in 7 crystals whose lowest mode was at 20i to 73i cm⁻¹, VASP's lay within 9 cm⁻¹ of it."}, "notes": ["Wavevectors q are in the reciprocal axes of the conventional cell.", "Our tests of these vibrations against measurement had no crystal with a partly filled 4f shell in the core.", "The remaining notes are on the crystal's structure and ground state.", "A real form can lie above another if it is made at high pressure or temperature. DFT can also misrank two forms, as r²SCAN puts rutile above anatase, and hcp Co above bcc.", "Dy is calculated as trivalent, with its 4f electrons held in the core, so their moment and levels are left out. Its PAW file is pslibrary's, regenerated with an added f projector that was set by agreement with VASP.", "r²SCAN puts Cu's and Ag's filled d levels too high, so such a compound's gap is typically 0.6 to 1.1 eV too narrow, and can close."], "structure": {"cell": {"a": 5.655, "c": 12.314}, "sites": [["Ag", "4a", 0, 0, 0], ["Dy", "4a", 0, 0, 0.4644], ["Se", "4a", 0, 0, 0.2303], ["Se", "4a", 0, 0, 0.6951]], "relaxed_in": "r²SCAN", "starting_structure": "a calculated one from the Materials Project"}, "values": {"conductivity_W_per_m_K": null}, "ground_state": {"method": "r²SCAN", "program": "our DFT code", "energy_above_hull_meV_per_atom": 37, "magnetic_order_without_4f_moments": "none"}, "notes_on_the_results": {"notes": ["No conductivity was calculated, since the Boltzmann equation needs every phonon to be real.", "There are imaginary modes at 4 of the 4 wavevectors that were calculated. The lowest calculated mode is 51i cm⁻¹ at q = (1/2, 1/2, 0). It has 96% of its kinetic energy on Se, and moves the atoms mostly perpendicular to c. Se moves furthest. So the crystal would distort at 0 K, unless zero-point motion prevents it. Heat can make such a structure stable, which harmonic phonons can't show.", "The remaining notes are on the crystal's structure and ground state.", "The crystal lies 37 meV per atom above another structure of this formula, one built by analogy with a form of DyAgTe₂, in space group P-42_1m."]}, "run_times": {"this_property": ["Our DFT code, r²SCAN single point, 11 runs (8 atoms, 128 k-points): 28 to 70 s each on 4 vCPUs (Intel Xeon), summing to 11 min.", "Our DFT code, r²SCAN single point, 26 runs (16 atoms, 64 k-points): 21 to 92 s each on 16 vCPUs, summing to 15 min.", "Our DFT code, r²SCAN DFPT permittivity and Born charges with their ground state (8 atoms, 75 k-points, 144-point k-mesh for the field's response in a reduced basis): 8.1 min on 4 vCPUs (Intel Xeon).", "Our DFT code, r²SCAN DFPT permittivity and Born charges with their ground state (8 atoms, 288 k-points, 1,152-point k-mesh for the field's response in a reduced basis): 4.7 min on 16 vCPUs (Intel Xeon).", "phonopy, phonon spectrum and thermal properties from given force constants (8 atoms): 3 s on 4 vCPUs (Intel Xeon).", "phonopy, phonon density of states from given force constants (8 atoms): 2 s on 4 vCPUs (Intel Xeon).", "Together these used 6.6 vCPU-hours."]}}